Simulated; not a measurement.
{"material": "C2/m NbSb₂(001) on C2/m CuAl(11-2)", "family": "joints between two conductors", "design": {"substrate": "CuAl", "film": "NbSb2", "fit": 1}, "method": "One abrupt interface between two stoichiometric slabs in vacuum, at 0 K, with the film strained to the substrate. Indices are on the axes of each space group's standard setting. Each crystal was relaxed beforehand in r²SCAN+rVV10 in VASP. The learned potential PET-MAD ranked its faces and endings, and with D3 chose the arrangement, and but for magnetic metals and some other magnets set the film's thinning and inner displacements and each slab's far face, which DFT holds as they are. r²SCAN+rVV10 in our DFT code (PAW, 480 eV, dipole correction) relaxed up to 6 Å on each side of the interface, and the same atoms of each slab alone, for up to three pairs of endings. The values are those of the pair with the highest work of separation less the cost of its two cuts, which is the potential's less what the bare slabs gain in DFT.", "check_against_measurements": {"summary": "The works were compared with published values for 30 pairs. The 6 pairs of solid elements, whose values rest on estimated surface energies, were 0.27 J/m² off (root mean square), but the 24 of a metal on a carbide, nitride or boride, mostly measured as liquid drops and then raised by 28% (the median by which the solid metals' calculated surface energies exceed their liquids' measured surface tensions), were 1.3 J/m² too high on average, and their differences hardly beat predicting none (1.15 against 1.26 J/m²). The work functions of 41 faces, nearly all of elements, were 0.31 eV off, and 0.11 eV too low on average. Works between other compounds, and the distance, are unchecked. About a fifth of the library was added after this comparison: most of its magnets, ordered alloys and semimetals, every crystal of over 24 atoms, and those with Pr, Nd or a noble gas.", "properties": {"work of separation": {"bar": "missed, with an error in a change of 1.18 J/m², against a bar of 0.45 and 1.44 for predicting no change", "least_change_taken_as_resolved": "1.45 J/m²"}, "contact potential": {"bar": "missed, with an error in a change of 0.41 eV, against a bar of 0.30 and 0.82 for predicting no change", "least_change_taken_as_resolved": "0.45 eV"}}}, "warnings": ["Nothing tests how far the two crystals would react in time, or whether this interface could be grown. Other faces, endings or oxygen contents can give very different values."], "caution": "Some of these results are doubtful; see the notes after them.", "substrate": {"formula": "CuAl", "space_group": "C2/m", "lattice_lengths_A": [11.932, 4.062, 6.834], "face": "(11-2)", "cells_in_the_ending": 1, "outer_planes_before_relaxing": "CuAl, CuAl₂ at 0.6 Å, CuAl at 0.9 Å, CuAl at 1.4 Å", "on_the_relaxed_bare_face": "each element's outermost atom lies at a depth of 0.0 Å for Cu and 0.3 Å for Al", "bare_work_function_eV": 4.4}, "film": {"formula": "NbSb2", "space_group": "C2/m", "lattice_lengths_A": [10.262, 3.658, 8.371], "face": "(001)", "cells_in_the_ending": 1, "outer_planes_before_relaxing": "Nb, Sb at 0.6 Å, Sb at 2.2 Å, Nb at 2.8 Å", "on_the_relaxed_bare_face": "each element's outermost atom lies at a depth of 0.0 Å for Sb and 0.1 Å for Nb", "note": "The lattice lengths are the unstrained crystal's, and the bare levels the strained film's.", "bare_work_function_eV": 3.77}, "fit": "6 cells of NbSb₂(001) on 2 of CuAl(11-2), with [110] along [111], in 107.6 Å² and 172 atoms; the film is strained by +0.0% and −4.5% in the plane and +1.7% along its normal", "values": {"work_of_separation_J_per_m2": 2.6, "shortest_distance_across_A": 2.55, "contact_potential_eV": -0.62}, "standard_errors": {"contact_potential_eV": 0.01, "shortest_distance_across_A": 0.02}, "definitions": {"work_of_separation_J_per_m2": "The energy to part the interface into two relaxed slabs, with the film still strained.", "shortest_distance_across_A": "The shortest distance between an atom of the substrate and one of the film.", "contact_potential_eV": "The film's work function less the substrate's, on the bare faces that join.", "standard_errors": "Rough allowances for tied endings, a field in a slab, charge in r²SCAN's bands or a semimetal's gap on the k-mesh. They aren't statistical, and leave out the method's own error."}, "search": ["the learned potential PET-MAD, with D3's dispersion, relaxed 126 placings of 9 pairs of endings, and has a work of separation of 2.88 J/m² for this one", "CuAl ends, before relaxing and in one cell of its face, in CuAl, CuAl₂ at 0.6 Å, CuAl at 0.9 Å, CuAl at 1.4 Å", "NbSb₂ ends, before relaxing and in one cell of its face, in Nb, Sb at 0.6 Å, Sb at 2.2 Å, Nb at 2.8 Å"], "other_endings": ["in the same DFT with CuAl ending in Cu, CuAl at 0.6 Å, CuAl₂ at 1.1 Å, CuAl at 1.5 Å, which ranks 0.00 J/m² behind: contact potential −0.61 eV and work of separation 2.60 J/m², with a bare work function of 4.38 eV for CuAl and Nb–Cu nearest across (its joined cell's furthest atom, of Al, moved 0.54 Å)", "in the same DFT with CuAl ending in Cu, Cu at 0.6 Å, CuAl at 1.1 Å, CuAl₂ at 1.7 Å, which ranks 0.17 J/m² behind: contact potential −0.48 eV and work of separation 2.58 J/m², with a bare work function of 4.25 eV for CuAl and Nb–Cu nearest across (its joined cell's furthest atom, of Cu, moved 0.79 Å)", "another pair of endings ties with the first, in this ranking or in the potential's alone, so its values could have come first"], "bonding": "shortest distance across 2.55 Å (Sb–Cu, the film's atom first); contacts within 1.17 times their covalent radii and 0.7 Å of both atoms' shortest: Sb–Cu 2.8 per nm² at 2.55–2.71 Å, Nb–Al 13.0 per nm² at 2.63–3.30 Å, Nb–Cu 8.4 per nm² at 2.65–3.25 Å, Sb–Al 2.8 per nm² at 2.81–2.97 Å", "structure": {"cell_A": [[-6.292, 8.536, 0.0], [-6.312, -8.536, 0.0], [0.0, 0.0, 40.32]], "symbols": "Cu Cu Al Al Cu Al Cu Al Al Cu Cu Cu Al Al Cu Al Cu Al Al Cu Cu Cu Al Al Cu Al Cu Al Al Cu Cu Cu Al Al Cu Al Cu Al Al Cu Cu Cu Al Al Cu Al Cu Al Al Cu Cu Cu Al Al Cu Al Cu Al Al Cu Cu Cu Al Al Cu Al Cu Al Al Cu Cu Cu Al Al Cu Al Cu Al Al Cu Cu Cu Al Al Cu Al Cu Al Al Cu Cu Cu Al Al Cu Al Cu Al Al Cu Sb Sb Nb Sb Sb Nb Sb Sb Nb Sb Sb Nb Sb Sb Nb Sb Sb Nb Sb Sb Nb Sb Sb Nb Sb Sb Nb Sb Sb Nb Sb Sb Nb Sb Sb Nb Sb Sb Nb Sb Sb Nb Sb Sb Nb Sb Sb Nb Sb Sb Nb Sb Sb Nb Sb Sb Nb Sb Sb Nb Sb Sb Nb Sb Sb Nb Sb Sb Nb Sb Sb Nb", "substrate_atoms": 100, "positions_from_the_learned_potential_A": [[-6.46, -5.98, 7.15], [-4.47, 1.19, 7.53], [-11.37, -1.22, 7.83], [-4.38, 3.66, 7.69], [-9.44, -2.71, 7.98], [-8.89, -0.22, 7.89], [-2.31, 2.22, 8.24], [-7.41, -4.1, 8.25], [-6.51, -7.73, 8.8], [-7.29, -1.7, 8.83], [-5.27, 5.38, 9.31], [-3.2, 4.06, 9.89], [-3.95, 1.54, 9.98], [-9.53, -1.97, 10.31], [-1.85, 0.14, 10.46], [-7.71, -5.88, 10.55], [-7.31, -3.4, 10.77], [-5.92, 7.27, 10.86], [-5.17, 3.75, 11.26], [-5.97, 1.23, 11.33], [-10.23, -0.18, 11.87], [-8.19, -1.56, 12.4], [-8.98, -4.08, 12.43], [-1.9, 0.92, 12.82], [-6.85, -5.49, 12.94], [-6.42, -2.98, 13.1], [-5.98, 8.07, 13.26], [-4.63, 1.66, 13.39], [-10.17, -1.91, 13.74], [-4.66, 4.13, 13.82], [-2.61, 2.73, 14.34], [-6.88, -7.22, 14.89], [-7.66, -1.08, 14.9], [-6.88, -4.74, 15.29], [-5.51, 5.98, 15.48], [-11.35, -0.1, 15.51], [-4.71, 2.45, 15.86], [-9.63, -3.98, 15.85], [-2.59, 1.1, 16.28], [-9.59, -1.49, 16.21], [-7.55, -2.85, 16.69], [-5.59, 4.38, 17.44], [-6.36, -7.25, 17.42], [-5.59, 6.86, 18.14], [-4.2, 0.35, 18.09], [-3.77, 3.08, 18.24], [-9.7, -3.02, 18.11], [-8.13, -1.03, 18.21], [-7.41, -4.78, 18.14], [-2.0, 1.6, 18.76], [-6.45, 2.55, 7.15], [-10.77, 1.19, 7.53], [-5.06, -1.22, 7.83], [-4.39, -4.88, 7.69], [-3.13, -2.71, 7.98], [-2.59, -0.22, 7.89], [-8.61, 2.22, 8.24], [-7.4, 4.44, 8.25], [-6.5, 0.8, 8.8], [-7.28, 6.84, 8.83], [-5.28, -3.16, 9.31], [-9.5, 4.06, 9.89], [-10.25, 1.54, 9.98], [-3.23, -1.97, 10.31], [-8.16, 0.14, 10.46], [-7.7, 2.66, 10.55], [-7.3, 5.14, 10.77], [-5.93, -1.26, 10.86], [-5.18, -4.79, 11.26], [-5.98, -7.31, 11.33], [-3.92, -0.18, 11.87], [-1.89, -1.56, 12.4], [-8.97, 4.46, 12.43], [-8.2, 0.92, 12.82], [-6.84, 3.05, 12.94], [-6.41, 5.56, 13.1], [-5.99, -0.47, 13.26], [-10.93, 1.66, 13.39], [-3.83, -1.85, 13.77], [-4.65, -4.39, 13.86], [-8.89, 2.76, 14.34], [-6.83, 1.39, 14.86], [-1.35, -1.18, 15.0], [-6.88, 3.84, 15.39], [-5.54, -2.43, 15.33], [-5.13, -0.0, 15.7], [-4.68, -6.15, 15.8], [-3.22, -3.98, 15.9], [-8.78, 1.12, 16.26], [-3.4, -1.5, 16.35], [-7.57, 5.73, 16.96], [-5.36, -4.13, 17.09], [-6.19, 1.68, 17.85], [-5.51, -1.81, 17.89], [-10.43, 0.22, 17.79], [-10.49, 2.67, 18.27], [-3.39, -3.22, 18.35], [-2.01, -0.85, 18.27], [-7.75, 3.77, 18.51], [-8.44, 1.36, 18.79], [-6.5, 1.32, 33.17], [-9.32, 1.19, 32.42], [-7.44, 2.0, 30.44], [-9.84, 3.59, 29.86], [-9.02, 0.93, 28.22], [-6.16, 1.11, 27.62], [-9.64, 3.44, 25.6], [-7.37, 1.95, 25.09], [-7.7, -0.04, 23.09], [-10.13, 1.52, 22.51], [-7.23, 1.86, 21.04], [-9.5, 3.48, 20.55], [-3.35, -2.95, 33.17], [-6.18, -3.08, 32.42], [-4.3, -2.27, 30.44], [-6.69, -0.68, 29.86], [-5.87, -3.34, 28.22], [-3.01, -3.16, 27.62], [-6.49, -0.83, 25.6], [-4.22, -2.31, 25.09], [-4.53, -4.26, 23.05], [-6.89, -2.64, 22.39], [-4.06, -2.37, 20.78], [-6.32, -0.62, 20.2], [-8.6, -1.52, 33.17], [-5.11, 6.88, 32.42], [-9.55, -0.85, 30.44], [-11.94, 0.75, 29.86], [-11.12, -1.92, 28.22], [-8.26, -1.73, 27.62], [-11.74, 0.6, 25.6], [-9.48, -0.89, 25.09], [-9.77, -2.88, 23.03], [-5.83, 7.24, 22.39], [-9.29, -1.05, 20.78], [-11.67, 0.56, 20.14], [-5.46, -5.79, 33.17], [-1.97, 2.61, 32.42], [-6.4, -5.11, 30.44], [-8.79, -3.52, 29.86], [-7.97, -6.19, 28.22], [-5.12, -6.0, 27.62], [-8.6, -3.67, 25.6], [-6.33, -5.16, 25.09], [-6.62, -7.14, 23.08], [-2.72, 2.96, 22.55], [-6.1, -5.32, 20.82], [-8.55, -3.85, 20.35], [-4.39, 4.17, 33.17], [-7.22, 4.03, 32.42], [-5.34, 4.84, 30.44], [-7.73, 6.44, 29.86], [-6.91, 3.77, 28.22], [-4.06, 3.96, 27.62], [-7.53, 6.29, 25.6], [-5.27, 4.8, 25.09], [-5.56, 2.85, 23.11], [-7.91, 4.51, 22.6], [-5.06, 4.56, 20.73], [-7.43, 6.07, 20.17], [-1.25, -0.1, 33.17], [-4.07, -0.24, 32.42], [-2.19, 0.58, 30.44], [-4.59, 2.17, 29.86], [-3.77, -0.5, 28.22], [-0.91, -0.31, 27.62], [-4.39, 2.02, 25.6], [-2.12, 0.53, 25.09], [-2.44, -1.42, 23.09], [-4.86, 0.12, 22.65], [-1.89, 0.29, 20.92], [-4.37, 1.78, 20.46]], "relaxed_positions_A": [[-6.46, -5.98, 7.15], [-4.47, 1.19, 7.53], [-11.37, -1.22, 7.83], [-4.38, 3.66, 7.69], [-9.44, -2.71, 7.98], [-8.89, -0.22, 7.89], [-2.31, 2.22, 8.24], [-7.41, -4.1, 8.25], [-6.51, -7.73, 8.8], [-7.29, -1.7, 8.83], [-5.27, 5.38, 9.31], [-3.2, 4.06, 9.89], [-3.95, 1.54, 9.98], [-9.53, -1.97, 10.31], [-1.85, 0.14, 10.46], [-7.71, -5.88, 10.55], [-7.31, -3.4, 10.77], [-5.92, 7.27, 10.86], [-5.17, 3.75, 11.26], [-5.97, 1.23, 11.33], [-10.23, -0.18, 11.87], [-8.19, -1.56, 12.4], [-8.98, -4.08, 12.43], [-1.9, 0.92, 12.82], [-6.85, -5.49, 12.94], [-6.42, -2.98, 13.1], [-5.98, 8.07, 13.26], [-4.63, 1.66, 13.39], [-10.17, -1.9, 13.77], [-4.65, 4.13, 13.81], [-2.61, 2.73, 14.34], [-6.91, -7.23, 14.93], [-7.67, -1.11, 14.92], [-6.89, -4.75, 15.3], [-5.54, 6.0, 15.48], [-11.37, -0.09, 15.57], [-4.69, 2.43, 15.83], [-9.65, -3.98, 15.87], [-2.61, 1.08, 16.33], [-9.6, -1.49, 16.27], [-7.57, -2.88, 16.76], [-5.57, 4.34, 17.36], [-6.36, -7.17, 17.47], [-5.57, 6.78, 18.27], [-4.26, 0.31, 18.16], [-3.8, 3.06, 18.27], [-9.7, -3.07, 18.15], [-8.2, -1.07, 18.33], [-7.42, -4.78, 18.3], [-2.06, 1.54, 18.76], [-6.45, 2.55, 7.15], [-10.77, 1.19, 7.53], [-5.06, -1.22, 7.83], [-4.39, -4.88, 7.69], [-3.13, -2.71, 7.98], [-2.59, -0.22, 7.89], [-8.61, 2.22, 8.24], [-7.4, 4.44, 8.25], [-6.5, 0.8, 8.8], [-7.28, 6.84, 8.83], [-5.28, -3.16, 9.31], [-9.5, 4.06, 9.89], [-10.25, 1.54, 9.98], [-3.23, -1.97, 10.31], [-8.16, 0.14, 10.46], [-7.7, 2.66, 10.55], [-7.3, 5.14, 10.77], [-5.93, -1.26, 10.86], [-5.18, -4.79, 11.26], [-5.98, -7.31, 11.33], [-3.92, -0.18, 11.87], [-1.89, -1.56, 12.4], [-8.97, 4.46, 12.43], [-8.2, 0.92, 12.82], [-6.84, 3.05, 12.94], [-6.41, 5.56, 13.1], [-5.99, -0.47, 13.26], [-10.93, 1.66, 13.39], [-3.85, -1.86, 13.79], [-4.64, -4.39, 13.86], [-8.88, 2.75, 14.35], [-6.85, 1.36, 14.92], [-1.36, -1.18, 15.02], [-6.89, 3.84, 15.36], [-5.56, -2.49, 15.38], [-5.14, -0.04, 15.73], [-4.68, -6.15, 15.79], [-3.24, -4.01, 15.93], [-8.82, 1.08, 16.3], [-3.4, -1.54, 16.4], [-7.57, 5.71, 16.98], [-5.4, -4.18, 17.15], [-6.21, 1.7, 17.76], [-5.53, -1.85, 17.97], [-10.47, 0.2, 17.9], [-10.42, 2.67, 18.27], [-3.39, -3.27, 18.39], [-2.03, -0.9, 18.33], [-7.66, 3.81, 18.66], [-8.4, 1.37, 18.78], [-6.49, 1.32, 33.27], [-9.32, 1.18, 32.52], [-7.44, 2.0, 30.54], [-9.83, 3.59, 29.96], [-9.01, 0.92, 28.32], [-6.15, 1.11, 27.72], [-9.63, 3.44, 25.7], [-7.36, 1.95, 25.19], [-7.69, -0.03, 23.18], [-10.12, 1.54, 22.58], [-7.22, 1.86, 21.11], [-9.52, 3.47, 20.61], [-3.34, -2.95, 33.27], [-6.17, -3.08, 32.52], [-4.29, -2.27, 30.54], [-6.68, -0.68, 29.96], [-5.86, -3.34, 28.32], [-3.01, -3.16, 27.72], [-6.49, -0.83, 25.7], [-4.22, -2.32, 25.19], [-4.53, -4.26, 23.14], [-6.91, -2.64, 22.48], [-4.05, -2.39, 20.87], [-6.34, -0.64, 20.29], [-8.6, -1.53, 33.27], [-5.11, 6.87, 32.52], [-9.54, -0.85, 30.54], [-11.93, 0.74, 29.96], [-11.11, -1.92, 28.32], [-8.26, -1.74, 27.72], [-11.74, 0.59, 25.7], [-9.47, -0.89, 25.19], [-9.77, -2.88, 23.13], [-5.85, 7.26, 22.48], [-9.3, -1.03, 20.91], [-11.72, 0.57, 20.23], [-5.45, -5.79, 33.27], [-1.96, 2.61, 32.52], [-6.39, -5.12, 30.54], [-8.79, -3.53, 29.96], [-7.97, -6.19, 28.32], [-5.11, -6.0, 27.72], [-8.59, -3.68, 25.7], [-6.32, -5.16, 25.19], [-6.61, -7.13, 23.17], [-2.72, 2.97, 22.6], [-6.12, -5.31, 20.92], [-8.58, -3.77, 20.44], [-4.39, 4.16, 33.27], [-7.21, 4.03, 32.52], [-5.33, 4.84, 30.54], [-7.73, 6.43, 29.96], [-6.91, 3.77, 28.32], [-4.05, 3.95, 27.72], [-7.53, 6.28, 25.7], [-5.26, 4.8, 25.19], [-5.56, 2.85, 23.2], [-7.94, 4.48, 22.68], [-5.06, 4.57, 20.87], [-7.45, 6.1, 20.32], [-1.24, -0.1, 33.27], [-4.07, -0.24, 32.52], [-2.19, 0.57, 30.54], [-4.58, 2.16, 29.96], [-3.76, -0.5, 28.32], [-0.9, -0.31, 27.72], [-4.38, 2.01, 25.7], [-2.11, 0.53, 25.19], [-2.44, -1.42, 23.18], [-4.87, 0.13, 22.71], [-1.9, 0.32, 21.0], [-4.38, 1.79, 20.51]], "largest_force_eV_per_A": 0.024}, "notes_on_the_results": {"warnings": ["NbSb₂ has few states at its Fermi level, which its faces, strain or doping can therefore move, and it's calculated without spin–orbit coupling."]}, "run_times": ["structure search with the learned potential PET-MAD and D3 (172 atoms): 701 s on 16 vCPUs (AMD EPYC).", "r²SCAN+rVV10 relaxation of a slab in our DFT code, 7 runs (72 to 172 atoms): 93 to 1,043 s each on 16 vCPUs (Intel Xeon).", "r²SCAN+rVV10 single point of a slab in our DFT code, 3 runs (172 atoms): 729 to 862 s each on 60 vCPUs (Intel Xeon).", "r²SCAN+rVV10 single point of a slab in our DFT code, 4 runs (72 to 100 atoms): 302 to 625 s each on 16 vCPUs (Intel Xeon)."]}